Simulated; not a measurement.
{"material": "Hf0.5Zr0.5O2 with Gd on 12.5% of the cation sites and compensating vacancies on 3.12% of the O sites, as a (111) film at +2% biaxial strain", "series": ["Hf0.5Zr0.5O2 with 2n Gd on cation sites and n anion vacancies, in a cell of 32 formula units, as a (111) film at +2% strain: the number n changes", "Hf0.5Zr0.5O2 with 4 X on cation sites and 2 anion vacancies, in a cell of 32 formula units, as a (111) film at +2% strain: the element X changes", "Hf0.5Zr0.5O2 with 4 Gd on cation sites and 2 anion vacancies, in a cell of 32 formula units, as a (111) film: the strain changes", "Fluorite oxides with 4 Gd on cation sites and 2 anion vacancies, in a cell of 32 formula units, as a (111) film at +2% strain: the host changes"], "method": "Plane-wave PAW DFT in our DFT code, with static nuclei, in a neutral periodic cell of 32 formula units, Hf14Zr14Gd4O62. Structures were searched with the learned potential PET-MAD, which also proposed the steps, and relaxed on r²SCAN+rVV10's forces at the k-point (¼, ¼, ¼). Values in r²SCAN, PBEsol and LDA are each relaxed again in that functional, on its own lattice, and HSE06's are single points on the r²SCAN+rVV10 structures. Energies, gaps and charges are taken on four k-points that include Γ, after a search for lower electronic states, which also tries spin in the main method, and in the others if the gap is narrow. A gap is between the last filled and the first empty level there, a defect's included. The smooth cutoff is centred at 570 eV, or 510 eV in HSE06. The film is a bulk cell with no surfaces, whose plane is held at this strain from the same composition's stress-free polar phase (positive is tensile). It can stretch and shear out of that plane. The polar phase's long axis is a, its polar and spacer layers alternate along b, and its polar axis is c. Space groups are those of the pure oxides. The starting state was tested for a plateau by relaxing its atoms further, towards 0.001 eV/Å, and then its cell if they moved, and any fall of over 0.5 meV per formula unit was kept. The reversed states and any minimum on a route weren't tested so. The cations are in one fixed quasi-random arrangement. The 4f shell of Gd is held in the core. Coordinations are Hoppe's effective ones, with their weighted bond lengths. The dopants' and vacancies' sites aren't searched again in the reversed state, so it can differ in energy. Uniform reversal is a climbing elastic band on which the rows of anions along c are held in step, as is the ions' net shift along a and b. The atoms are otherwise free. A barrier is its top over the starting state. That top wasn't tested for a second unstable direction, so a lower way may lie beside it. The polarisation is half the charge that a reversal moves along c, by Berry phases. Those phases, and the images' and the reversed state's energies, are at (¼, ¼, ¼). The steepest slope is the field along c at which the band's own path would run downhill throughout. Nothing is relaxed in a field, so it only estimates the intrinsic coercive field. Real films switch by nuclei and moving walls, at lower fields. The free path holds no atoms, and its barrier depends on the cell's size. It was searched with PET-MAD, on which its way between the saddles rests. The other methods have only the saddle that is highest in the main one.", "known_errors": ["The checks against measurements give mean differences, for r²SCAN+rVV10 unless another method is named. Our marks were set beforehand. A value's is in brackets, and changes between compositions or stresses have to be within 50% of their size, with 80% going the right way.", "The polarisation by the tetragonal route, against spontaneous ones inferred from Y-doped HfO2 films: 12% off on 3 values (mark 20%). This met our marks.", "That polarisation, against √3 times the remanent one of (111) HfO2 films with Ce, Y or Zr: 2.1 times as large on 5 values (mark 20%); the changes are 46% off; 2 of 2 go the right way. This missed our marks. A remanent value counts only the part of a film that is polar and switches.", "The steepest slope of a uniform reversal's energy against its polarisation, on the route where it's least, against the coercive fields along c of (111) HfO2 films with Ce, Y or Zr: 7.7 times as large on 5 values (mark 50%). This missed our marks. Films switch by nuclei and moving walls.", "Barriers have no measured values. Other dopants weren't checked, nor the effects of vacancies or strain.", "VASP's r²SCAN+rVV10 differs by 4% on 22 barriers (of 74 meV per formula unit on average).", "In undoped crystals, on 24 barriers (of 106 meV per formula unit on average), the differences from the RPA are 5% for r²SCAN+rVV10, 7% for r²SCAN, 5% for PBEsol, 9% for LDA and 12% for HSE06.", "The free path is searched twice, the second time harder, and the lower sound one is kept. ", "Our DFT code warns that the Berry phases' mesh is coarse, but 2×2×4 k-points changed 15 polarisations by 0.3% at most.", "Another quasi-random arrangement of the dopants changed 48 uniform barriers by 11% on average, and 37 meV per formula unit at most."], "doubts": ["Some of these results are doubtful; see the notes after them."], "starting_state": {"r²SCAN+rVV10": {"a_b_c_A": [5.291, 5.134, 5.162], "angles_deg": [91.5, 91.8, 91.5], "volume_per_cation_site_A3": 35.01, "by_element": {"Gd": {"coordination": 6.7, "bond_A": 2.33, "bader_charge_e": 2.21}, "Hf": {"coordination": 6.4, "bond_A": 2.133, "bader_charge_e": 2.73}, "Zr": {"coordination": 6.4, "bond_A": 2.147, "bader_charge_e": 2.68}, "O": {"coordination": 3.3, "bond_A": 2.156, "bader_charge_e": -1.36}}, "mean_anion_shifts_from_fluorite_A": {"tetragonal_along_a": 0.307, "polar_along_c": 0.208, "antipolar_along_c": 0.201}, "mean_stress_in_the_plane_GPa": 5.2}, "gap_eV": {"r²SCAN+rVV10": 4.12, "HSE06": 5.24}}, "uniform_reversal": {"by the tetragonal structure": {"motion": "The threefold oxygens go back through their fluorite sites, and the same layers end polar.", "no_band_to_a_reversed_state": "In r²SCAN+rVV10 the reversed state relaxed to a structure nearer to the tetragonal phase. It ended 0.31 Å rms from the pure tetragonal phase, with 2 atoms over 0.7 Å from its sites, and 15% of the way to the polar phase.", "r²SCAN+rVV10": {"tetragonal_minimum": "a distorted one, in which only 14% of the Hf and Zr that could have eight bonds keep them", "anions'_mean_travel_against_the_cations_A": 0.118, "effective_charge_of_an_anion_over_that_travel_e": -1.98, "images": {"charge_switched_uC_per_cm2": [0.0, 4.3, 9.0, 11.2, 14.0, 17.2, 20.8], "energy_meV_per_formula_unit": [0.0, 3.4, 7.3, 6.0, 0.2, -8.3, -13.1], "largest_force_left_eV_per_A": 0.08}}, "top": {"r²SCAN+rVV10": {"a_b_c_A": [5.267, 5.135, 5.166], "angles_deg": [91.4, 92.0, 91.8], "volume_per_cation_site_A3": 34.88, "by_element": {"Gd": {"coordination": 6.9, "bond_A": 2.337, "bader_charge_e": 2.21}, "Hf": {"coordination": 6.3, "bond_A": 2.127, "bader_charge_e": 2.73}, "Zr": {"coordination": 6.3, "bond_A": 2.142, "bader_charge_e": 2.68}, "O": {"coordination": 3.2, "bond_A": 2.151, "bader_charge_e": -1.36}}, "mean_anion_shifts_from_fluorite_A": {"tetragonal_along_a": 0.28, "polar_along_c": 0.151, "antipolar_along_c": 0.125}, "mean_stress_in_the_plane_GPa": 4.2}, "gap_eV": {"r²SCAN+rVV10": 4.18, "HSE06": 5.32}}}, "with the layers changing roles": {"motion": "The spacer layers turn polar as the polar ones turn into spacers. Halfway is the Pbcn structure, or the tetragonal one where the antipolar shift vanishes.", "no_band_to_a_reversed_state": "In r²SCAN+rVV10 the reversed state relaxed to a structure nearer to the tetragonal phase. It ended 0.28 Å rms from the pure tetragonal phase, with 0 atoms over 0.7 Å from its sites, and 26% of the way to the polar phase."}, "across the cation planes": {"motion": "The threefold oxygens go on through a plane of cations, by the Pbcm structure. That moves charge the opposite way to the other two routes.", "barrier_meV_per_formula_unit": {"r²SCAN+rVV10": 180.8, "r²SCAN": 188.2, "PBEsol": 176.3, "HSE06": 202.9}, "polarisation_uC_per_cm2": {"r²SCAN+rVV10": 73.8, "r²SCAN": 74.5, "PBEsol": 73.9}, "steepest_slope_as_a_field_there_and_back_MV_per_cm": {"r²SCAN+rVV10": [21.8, 31.0], "r²SCAN": [21.4, 30.3], "PBEsol": [21.5, 30.8]}, "reversed_state's_energy_meV_per_formula_unit": {"r²SCAN+rVV10": 23.1, "r²SCAN": 22.7, "PBEsol": 20.3}, "r²SCAN+rVV10": {"polarisation_normal_to_the_film_uC_per_cm2": 41.7, "anions'_mean_travel_against_the_cations_A": 0.83, "effective_charge_of_an_anion_over_that_travel_e": -2.01, "images": {"charge_switched_uC_per_cm2": [0.0, 6.6, 14.8, 25.8, 40.8, 57.9, 76.7, 94.0, 111.8, 125.2, 134.1, 140.8, 147.7], "energy_meV_per_formula_unit": [0.0, 4.5, 31.4, 80.1, 128.3, 168.4, 180.6, 164.9, 126.9, 107.7, 80.6, 34.1, 23.1], "largest_force_left_eV_per_A": 0.07}}, "top": {"r²SCAN+rVV10": {"a_b_c_A": [5.338, 5.087, 5.113], "angles_deg": [92.6, 91.8, 91.5], "volume_per_cation_site_A3": 34.65, "by_element": {"Gd": {"coordination": 6.7, "bond_A": 2.344, "bader_charge_e": 2.21}, "Hf": {"coordination": 6.0, "bond_A": 2.116, "bader_charge_e": 2.7}, "Zr": {"coordination": 6.1, "bond_A": 2.14, "bader_charge_e": 2.67}, "O": {"coordination": 3.1, "bond_A": 2.134, "bader_charge_e": -1.35}}, "mean_anion_shifts_from_fluorite_A": {"tetragonal_along_a": 0.315, "polar_along_c": 0.635, "antipolar_along_c": 0.635}, "mean_stress_in_the_plane_GPa": 5.9}, "gap_eV": {"r²SCAN+rVV10": 3.74, "HSE06": 4.84}}}}, "lowest_free_path_found": {"search": "PET-MAD relaxed 2 paths, towards 1 reversed state. The one that was kept, by its r²SCAN+rVV10 top, began as the route across the cation planes, taken by single rows of oxygen. It has 10 high summits in PET-MAD, of which r²SCAN+rVV10 refined 1.", "barrier_meV_per_formula_unit": {"r²SCAN+rVV10": 53.1, "r²SCAN": 51.9, "PBEsol": 48.1, "HSE06": 53.8}, "PET-MAD": {"deepest_well_on_the_way_under_both_polar_states_meV_per_formula_unit": 5}, "r²SCAN+rVV10": {"barrier_eV_per_cell": 1.7, "barrier_over_the_lowest_uniform_one": 0.29, "rows_of_oxygen_at_the_top": {"under a fifth of the way": 0, "on their way": 1, "over four fifths of the way": 7}}, "top": {"r²SCAN+rVV10": {"a_b_c_A": [5.315, 5.127, 5.148], "angles_deg": [91.7, 91.6, 91.3], "volume_per_cation_site_A3": 35.03, "by_element": {"Gd": {"coordination": 6.3, "bond_A": 2.294, "bader_charge_e": 2.19}, "Hf": {"coordination": 6.3, "bond_A": 2.127, "bader_charge_e": 2.72}, "Zr": {"coordination": 6.5, "bond_A": 2.153, "bader_charge_e": 2.68}, "O": {"coordination": 3.3, "bond_A": 2.151, "bader_charge_e": -1.36}}, "mean_anion_shifts_from_fluorite_A": {"tetragonal_along_a": 0.214, "polar_along_c": 0.974, "antipolar_along_c": 0.986}, "mean_stress_in_the_plane_GPa": 4.4}, "gap_eV": {"r²SCAN+rVV10": 3.81, "HSE06": 4.93}}}, "changes": {"from": "Hf0.5Zr0.5O2 with Gd on 12.5% of the cation sites and compensating vacancies on 3.12% of the O sites, as a (111) film at 0% biaxial strain", "the barrier to uniform reversal across the cation planes, in meV per formula unit": {"r²SCAN+rVV10": 13.5, "r²SCAN": 12.8, "PBEsol": 11.5, "HSE06": 10.8, "methods_agree_on_the_sign": "yes among these, but the polar phase isn't kept in LDA"}, "the barrier on the lowest free path found, in meV per formula unit": {"r²SCAN+rVV10": -7.7, "r²SCAN": -9.2, "PBEsol": -8.6, "HSE06": -7.6, "methods_agree_on_the_sign": "yes among these, but the polar phase isn't kept in LDA"}, "the polarisation that reverses across the cation planes, in μC/cm²": {"r²SCAN+rVV10": 4.0, "r²SCAN": 4.3, "PBEsol": 4.0, "methods_agree_on_the_sign": "yes among these, but the polar phase isn't kept in LDA"}}, "r²SCAN+rVV10_structure_at_the_top_across_the_cation_planes": {"cell_A": [[10.671, -0.206, -0.254], [-0.074, 10.172, -0.254], [-0.074, -0.206, 10.225]], "fractional_positions": {"Gd": "0.0042 0.0055 0.9720; 0.2510 0.5000 0.2215; 0.5123 0.5123 0.4652; 0.4944 0.7407 0.7394", "Hf": "0.0178 0.0115 0.4700; 0.9819 0.2369 0.7218; 0.0147 0.5107 0.4718; 0.9868 0.7322 0.2157; 0.2600 0.2417 0.4879; 0.2455 0.7294 0.4769; 0.4839 0.2403 0.2293; 0.4946 0.2315 0.7218; 0.5062 0.5103 0.9775; 0.4890 0.7422 0.2106; 0.7347 0.0090 0.6925; 0.7592 0.2222 0.9686; 0.7750 0.2534 0.4731; 0.7649 0.7282 0.9835", "Zr": "0.9835 0.2383 0.2395; 0.0126 0.5129 0.9628; 0.9816 0.7365 0.7316; 0.2355 0.0077 0.2118; 0.2344 0.0100 0.7206; 0.2523 0.2342 0.9766; 0.2332 0.5077 0.7142; 0.2646 0.7497 0.9775; 0.5094 0.0148 0.9787; 0.5280 0.0234 0.4624; 0.7373 0.0032 0.2224; 0.7389 0.5111 0.2376; 0.7330 0.5068 0.7024; 0.7698 0.7425 0.4767", "O": "0.1288 0.1646 0.1064; 0.1327 0.1454 0.3531; 0.1208 0.1459 0.5986; 0.1233 0.1477 0.8405; 0.0595 0.4142 0.2366; 0.1911 0.4291 0.4922; 0.0563 0.4190 0.7179; 0.1788 0.4101 0.9546; 0.1221 0.6442 0.0973; 0.1195 0.6486 0.3504; 0.1191 0.6499 0.6016; 0.1271 0.6486 0.8476; 0.0597 0.9169 0.2209; 0.2109 0.9192 0.4881; 0.0635 0.9160 0.7182; 0.2017 0.9313 0.9910; 0.3762 0.1036 0.0991; 0.3778 0.0994 0.3453; 0.3838 0.1151 0.5905; 0.3786 0.1231 0.8521; 0.3790 0.3450 0.3718; 0.3183 0.3284 0.6991; 0.3932 0.3532 0.0821; 0.3781 0.6119 0.0920; 0.3825 0.6520 0.3510; 0.3622 0.6246 0.5970; 0.3744 0.5798 0.8489; 0.3142 0.8354 0.2073; 0.3106 0.8455 0.7739; 0.4549 0.8251 0.9936; 0.6203 0.1417 0.0997; 0.6299 0.1581 0.3488; 0.6286 0.1630 0.5889; 0.6211 0.1143 0.8368; 0.5721 0.4183 0.2521; 0.7096 0.4320 0.4869; 0.5542 0.4122 0.6887; 0.6325 0.3667 0.9559; 0.6239 0.6302 0.0971; 0.6339 0.6630 0.3409; 0.6388 0.6567 0.5964; 0.6336 0.6216 0.8553; 0.5571 0.9242 0.2588; 0.7059 0.9299 0.4684; 0.5482 0.9277 0.6431; 0.6864 0.9094 0.9996; 0.8641 0.1139 0.1052; 0.8800 0.0921 0.3507; 0.8806 0.0973 0.5936; 0.8602 0.1061 0.8379; 0.8118 0.3305 0.2634; 0.9570 0.3204 0.4769; 0.8096 0.3246 0.6997; 0.9177 0.3361 0.9695; 0.8691 0.5869 0.0994; 0.8813 0.6076 0.3515; 0.8821 0.6031 0.5977; 0.8706 0.5928 0.8438; 0.8124 0.8232 0.2152; 0.9481 0.8315 0.4828; 0.8055 0.8346 0.7297; 0.9436 0.7990 0.9801"}}, "notes_on_the_results": {"doubts": ["The cell that is listed as the polar phase is strongly distorted, and lies 29% of the way to the tetragonal phase. The other energies count from it.", "In LDA, the polar phase relaxed to a structure nearer to the tetragonal phase. It ended 0.27 Å rms from the pure tetragonal phase, with 1 atom over 0.7 Å from its sites, and 17% of the way to the antipolar phase."]}, "run_times": ["tighter r²SCAN+rVV10 relaxations of the phases in our DFT code, 6 runs (94 atoms): 52 to 133 s each on 8 vCPUs (AMD EPYC 9755, Intel Xeon).", "one route's r²SCAN+rVV10 relaxations and elastic bands in our DFT code, with starts and steps from PET-MAD, 3 runs (94 atoms): 408 to 1,945 s each on 8 vCPUs (AMD EPYC 9755).", "a search for paths with PET-MAD, and its r²SCAN+rVV10 saddles in our DFT code, 2 runs (94 atoms): 1,014 to 1,251 s each on 16 vCPUs (AMD EPYC 9755).", "r²SCAN+rVV10 single points in our DFT code, with a search for lower electronic states and Bader charges (94 atoms): 1,619 s on 8 vCPUs (AMD EPYC 9755).", "the phases, bands and saddle relaxed again in r²SCAN, in our DFT code, with steps from PET-MAD (94 atoms): 1,367 s on 8 vCPUs (AMD EPYC 9755).", "tighter r²SCAN relaxations of the phases in our DFT code (94 atoms): 312 s on 8 vCPUs (AMD EPYC 9755).", "r²SCAN single points in our DFT code, with a search for lower electronic states (94 atoms): 889 s on 8 vCPUs (AMD EPYC 9755).", "the phases, bands and saddle relaxed again in PBEsol, in our DFT code, with steps from PET-MAD (94 atoms): 799 s on 8 vCPUs (AMD EPYC 9755).", "tighter PBEsol relaxations of the phases in our DFT code (94 atoms): 344 s on 8 vCPUs (AMD EPYC 9755).", "PBEsol single points in our DFT code, with a search for lower electronic states (94 atoms): 591 s on 8 vCPUs (AMD EPYC 9755).", "the phases, bands and saddle relaxed again in LDA, in our DFT code, with steps from PET-MAD (94 atoms): 466 s on 8 vCPUs (AMD EPYC 9755).", "tighter LDA relaxations of the phases in our DFT code (94 atoms): 186 s on 8 vCPUs (AMD EPYC 9755).", "LDA single points in our DFT code, with a search for lower electronic states (94 atoms): 262 s on 8 vCPUs (AMD EPYC 9755).", "HSE06 single points in our DFT code, with a search for lower electronic states (94 atoms): 72 s on one H100.", "r²SCAN+rVV10 single points in our DFT code, with a search for lower electronic states and Berry phases (94 atoms): 1,246 s on 8 vCPUs (AMD EPYC 9755).", "r²SCAN single points in our DFT code, with a search for lower electronic states and Berry phases (94 atoms): 1,000 s on 8 vCPUs (AMD EPYC 9755).", "PBEsol single points in our DFT code, with a search for lower electronic states and Berry phases (94 atoms): 470 s on 8 vCPUs (AMD EPYC 9755)."]}